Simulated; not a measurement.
{"formula": "Ba8Se3S4", "space_group": "C2/m", "property": "band gap", "method": {"name": "HSE06, without phonons or spin–orbit coupling", "program": "dft", "known_error": "In our tests HSE06 left no gap in two magnets that are measured to have one of about 1 eV or more."}, "notes": ["The calculation keeps the crystal's symmetry, so it could miss a gap that needs orbitals or charges to order, or atoms to pair."], "caution": "Some of these results are doubtful; see the notes after them.", "structure": {"cell": {"a": 12.936, "b": 12.938, "c": 9.133, "beta": 134.89}, "sites": [["Ba", "4g", 0, 0.2526, 0], ["Ba", "4h", 0, 0.2559, 0.5], ["Ba", "4i", 0.2586, 0, 0.5059], ["Ba", "4i", 0.2593, 0, 0.0125], ["Se", "2a", 0, 0, 0], ["Se", "4e", 0.25, 0.25, 0], ["S", "2b", 0, 0.5, 0], ["S", "2d", 0, 0.5, 0.5], ["S", "4f", 0.25, 0.25, 0.5]], "relaxed_in": "r²SCAN+rVV10", "starting_structure": "a calculated one from the Alexandria database"}, "values": {"band_gap_eV": 0.0}, "ground_state": {"method": "r²SCAN+rVV10", "program": "dft", "energy_above_hull_meV_per_atom": 31, "band_gap_eV": 0.0, "magnetic_order": "ferromagnetic", "kind_of_order_is_decided_in_this_method": false}, "notes_on_the_results": {"notes": ["Neither spin has a gap at the Fermi level in HSE06.", "HSE06's run for the gap ends with other moments than the ground state's: the net moment per formula unit goes from 0.92 to 0.22 μB.", "The remaining notes are on the crystal's structure and ground state.", "The magnetic order is undecided, since a rougher run with opposed spins, which are slight within the atomic spheres, ended near or below parallel spins and wasn't followed up. DFT often gives a metal weak moments that the real one lacks, so this one's may not be real."]}, "run_times": {"this_property": ["HSE06 single point with band energies (15 atoms, 3×3×3 k-mesh, bands at 9 k-points, spin-polarised): 12 min on 32 vCPUs (AMD EPYC)."]}}